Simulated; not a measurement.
{"material": "amorphous Sr₀.₆Si₀.₄O₁.₄ on GaN", "family": "amorphous insulators on GaN and silicon carbide", "design": {"channel": "GaN", "host": "Sr", "guest": "Si", "share": 0.4, "nitrogen": 0}, "what": "one cell of amorphous Sr₀.₆Si₀.₄O₁.₄", "formula": "Sr27O63Si18", "method": "Quenched from the melt with the learned potential PET-MAD, which also gave the vibrations, and relaxed with its cell in r²SCAN (our DFT code). The gap with vibrations is from one snapshot, so its difference from the gap at rest is noisy. A gap is at Γ. It passes over one filled level for every 20 anions, and up to as many empty ones that are spread over fewer than ten atoms. The optical permittivity is from r²SCAN in VASP.", "check_against_measurements": {"summary": "Barriers for holes were compared with 18 photoemission values from three groups, mostly of simple oxides on GaN. A change of insulator within one group's values was 0.63 eV off, against 1.03 eV for predicting no change, but among the metal oxides alone it was hardly better than predicting no change. Barriers for electrons failed the same check (1.6 eV off, no better than no change), and oxynitrides, the interface's own dipole and the other properties are unchecked.", "properties": {"barrier for holes": {"bar": "missed, with an error in a change of 0.63 eV, where 0.5 was allowed and predicting no change gives 1.03", "least_change_taken_as_resolved": "0.65 eV"}}, "failed": {"barrier for electrons": "an error in a change of 1.63 eV, against a bar of 0.50 and 1.60 for predicting no change"}}, "known_limit": "Against 12 measured cases on GaN and SiC, ten of this method's conduction edges were within about 0.8 eV, as often high as low. MgO's was about 3 eV too low, and that of an oxide of Al and Ti 1.5 eV too high. So a change in the barrier for electrons between insulators was no better than predicting none.", "caveats": ["By our own rule, a cell is partly crystallised if its cations' strongest Bragg peak is over half a perfect crystal's. Glassy ones have 0.15 to 0.4 of it, and some lie between.", "The hybrid's gaps of these glasses can miss those of real films by about 2 eV either way. Silica's is 9.9 eV against a measured 8.9 (Afanas'ev and Stesmans, 2000), and MgO's barriers on GaN are 2.3 eV for holes and 0.1 for electrons, against a measured 1.2 and 2.8 (Supardan and colleagues, 2019)."], "quench_ps": 14.1, "partly_crystallised": false, "density_g_cm3": 3.793, "optical_permittivity_zz": 2.739, "gap_ev": {"r2scan": 3.744, "hse06": 4.777, "dielectric_dependent_pbe0": 6.537, "dielectric_dependent_pbe0_with_vibrations": 6.263}, "cations": {"Si": {"anions_around": 4.056, "median_bond_angstrom": 1.635}, "Sr": {"anions_around": 6.407, "median_bond_angstrom": 2.578}}, "largest_force_left_ev_angstrom": 0.04, "structure_from_learned_potential": {"lattice_angstrom": [[12.06, 0.0, 0.0], [0.0, 12.06, 0.0], [0.0, 0.0, 12.06]], "sites_fractional": [["O", 0.9313, 0.0643, 0.2503], ["Si", 0.0815, 0.0684, 0.5293], ["O", 0.7511, 0.8885, 0.9315], ["O", 0.1889, 0.3356, 0.7091], ["Sr", 0.8724, 0.9311, 0.084], ["Si", 0.321, 0.5608, 0.3043], ["O", 0.837, 0.465, 0.5728], ["Sr", 0.8718, 0.3134, 0.9862], ["Si", 0.1879, 0.8668, 0.6774], ["O", 0.2544, 0.6665, 0.3531], ["O", 0.9929, 0.6132, 0.1929], ["Sr", 0.5294, 0.3312, 0.9961], ["Sr", 0.988, 0.0519, 0.8076], ["O", 0.9529, 0.1299, 0.0427], ["O", 0.2932, 0.1454, 0.6466], ["O", 0.6708, 0.3859, 0.4373], ["Si", 0.6797, 0.9167, 0.3521], ["Si", 0.8043, 0.4074, 0.4503], ["O", 0.0922, 0.2125, 0.1946], ["O", 0.5973, 0.9188, 0.7753], ["O", 0.4087, 0.5928, 0.1979], ["O", 0.379, 0.1951, 0.4449], ["O", 0.7184, 0.1678, 0.6201], ["O", 0.3, 0.5594, 0.629], ["O", 0.1351, 0.9745, 0.2318], ["Si", 0.9752, 0.5866, 0.0616], ["Sr", 0.0326, 0.4164, 0.2679], ["O", 0.8729, 0.2934, 0.446], ["O", 0.604, 0.2434, 0.1426], ["O", 0.8444, 0.6255, 0.021], ["O", 0.6492, 0.0493, 0.3601], ["O", 0.5151, 0.4294, 0.8057], ["O", 0.4656, 0.0371, 0.5772], ["Sr", 0.6302, 0.8286, 0.5865], ["Sr", 0.9121, 0.7575, 0.859], ["Sr", 0.5727, 0.0619, 0.1678], ["Sr", 0.9337, 0.8585, 0.5717], ["O", 0.4857, 0.8953, 0.0511], ["O", 0.3701, 0.8504, 0.2284], ["O", 0.9684, 0.845, 0.2675], ["Sr", 0.2828, 0.3615, 0.5188], ["O", 0.1363, 0.178, 0.4816], ["Si", 0.3511, 0.681, 0.656], ["Sr", 0.0112, 0.3209, 0.5861], ["O", 0.9748, 0.1041, 0.6051], ["O", 0.0462, 0.6732, 0.9893], ["O", 0.8446, 0.4869, 0.3505], ["O", 0.7151, 0.445, 0.016], ["Sr", 0.5751, 0.2032, 0.4824], ["Si", 0.7177, 0.5785, 0.0479], ["O", 0.2759, 0.6258, 0.0205], ["Sr", 0.3054, 0.4933, 0.8403], ["Sr", 0.1551, 0.7585, 0.1811], ["Si", 0.3226, 0.5336, 0.1025], ["O", 0.0223, 0.9191, 0.943], ["O", 0.2619, 0.8879, 0.0417], ["Sr", 0.191, 0.7741, 0.9043], ["Sr", 0.7122, 0.4932, 0.8052], ["O", 0.3857, 0.4887, 0.3932], ["Si", 0.3675, 0.9235, 0.1156], ["O", 0.7035, 0.6375, 0.5643], ["O", 0.2814, 0.0042, 0.4601], ["Sr", 0.5497, 0.749, 0.1923], ["Sr", 0.2473, 0.1302, 0.2988], ["O", 0.9896, 0.4568, 0.0378], ["O", 0.7806, 0.297, 0.7997], ["O", 0.7469, 0.0831, 0.825], ["Sr", 0.1275, 0.6172, 0.5154], ["Si", 0.3524, 0.0929, 0.5291], ["O", 0.3693, 0.4323, 0.0324], ["O", 0.6911, 0.5979, 0.1776], ["Si", 0.8302, 0.6024, 0.5944], ["O", 0.4639, 0.7089, 0.5892], ["O", 0.0813, 0.795, 0.7193], ["O", 0.1283, 0.966, 0.6074], ["Sr", 0.5168, 0.7749, 0.8963], ["Si", 0.4869, 0.3155, 0.7417], ["Sr", 0.843, 0.6839, 0.3109], ["Si", 0.9659, 0.1759, 0.1708], ["Si", 0.7119, 0.1935, 0.7491], ["Si", 0.7247, 0.946, 0.8144], ["O", 0.8801, 0.2762, 0.1892], ["O", 0.6346, 0.637, 0.9606], ["O", 0.5755, 0.8348, 0.3853], ["Sr", 0.7096, 0.3841, 0.2255], ["Si", 0.2462, 0.2233, 0.7509], ["O", 0.3722, 0.2642, 0.804], ["O", 0.1789, 0.151, 0.8393], ["Sr", 0.3731, 0.8346, 0.4256], ["O", 0.7767, 0.8932, 0.4448], ["O", 0.813, 0.9006, 0.722], ["O", 0.3609, 0.6901, 0.7899], ["O", 0.4795, 0.3362, 0.612], ["Si", 0.0192, 0.9646, 0.2938], ["Sr", 0.8306, 0.1056, 0.4551], ["O", 0.5756, 0.2168, 0.7821], ["O", 0.8509, 0.6168, 0.7261], ["O", 0.2599, 0.776, 0.6002], ["Sr", 0.157, 0.059, 0.0306], ["O", 0.2697, 0.9141, 0.7695], ["O", 0.1094, 0.4378, 0.4601], ["Sr", 0.537, 0.5213, 0.5215], ["Sr", 0.4299, 0.0356, 0.7721], ["O", 0.239, 0.4958, 0.2102], ["O", 0.9218, 0.6669, 0.5181], ["O", 0.3633, 0.0578, 0.1384], ["O", 0.0225, 0.9906, 0.4286], ["O", 0.7099, 0.8868, 0.2231]]}, "structure_after_r2scan": {"lattice_angstrom": [[11.811, -0.245, 0.334], [-0.245, 12.087, -0.177], [0.334, -0.177, 11.914]], "sites_fractional": [["O", 0.9418, 0.0368, 0.2326], ["Si", 0.1087, 0.0707, 0.5268], ["O", 0.7563, 0.9245, 0.9524], ["O", 0.1809, 0.334, 0.7314], ["Sr", 0.8903, 0.8628, 0.0924], ["Si", 0.3179, 0.5605, 0.3164], ["O", 0.8062, 0.4822, 0.5744], ["Sr", 0.8364, 0.2823, 0.9864], ["Si", 0.185, 0.8612, 0.6861], ["O", 0.2601, 0.67, 0.3704], ["O", 0.9897, 0.6765, 0.1131], ["Sr", 0.5149, 0.3325, 0.998], ["Sr", 0.9896, 0.0458, 0.8219], ["O", 0.9598, 0.1262, 0.0289], ["O", 0.2891, 0.1565, 0.6482], ["O", 0.6745, 0.3819, 0.4198], ["Si", 0.6863, 0.9212, 0.3573], ["Si", 0.8054, 0.4127, 0.4491], ["O", 0.0991, 0.1996, 0.1894], ["O", 0.5957, 0.9258, 0.7929], ["O", 0.3974, 0.5928, 0.1974], ["O", 0.3875, 0.1974, 0.4393], ["O", 0.7258, 0.156, 0.6086], ["O", 0.2901, 0.556, 0.6386], ["O", 0.1516, 0.9685, 0.2222], ["Si", 0.9553, 0.5788, 0.0223], ["Sr", 0.0362, 0.3822, 0.3008], ["O", 0.88, 0.3062, 0.4586], ["O", 0.6571, 0.2392, 0.0844], ["O", 0.826, 0.6261, 0.9799], ["O", 0.6689, 0.0537, 0.3414], ["O", 0.5344, 0.4292, 0.8076], ["O", 0.4476, 0.0305, 0.5658], ["Sr", 0.6388, 0.8233, 0.5979], ["Sr", 0.9028, 0.7533, 0.8309], ["Sr", 0.6584, 0.0502, 0.1251], ["Sr", 0.9371, 0.8739, 0.5646], ["O", 0.5154, 0.9067, 0.0728], ["O", 0.3694, 0.8703, 0.24], ["O", 0.9898, 0.8315, 0.2939], ["Sr", 0.278, 0.3642, 0.5294], ["O", 0.1386, 0.1968, 0.4814], ["Si", 0.3482, 0.675, 0.672], ["Sr", 0.0025, 0.3111, 0.6114], ["O", 0.9947, 0.1007, 0.6124], ["O", 0.0331, 0.5881, 0.9044], ["O", 0.863, 0.4878, 0.3493], ["O", 0.6826, 0.4596, 0.0067], ["Sr", 0.5864, 0.1997, 0.4732], ["Si", 0.7002, 0.5892, 0.0455], ["O", 0.2412, 0.6188, 0.0459], ["Sr", 0.2408, 0.497, 0.8569], ["Sr", 0.1808, 0.7601, 0.2003], ["Si", 0.3014, 0.5282, 0.1134], ["O", 0.0277, 0.8969, 0.9431], ["O", 0.2991, 0.8716, 0.0329], ["Sr", 0.1698, 0.7611, 0.9189], ["Sr", 0.7291, 0.4895, 0.8016], ["O", 0.3869, 0.4889, 0.3956], ["Si", 0.3865, 0.9334, 0.1202], ["O", 0.7055, 0.6508, 0.4907], ["O", 0.25, 0.0264, 0.4678], ["Sr", 0.5527, 0.7506, 0.1993], ["Sr", 0.259, 0.1377, 0.2873], ["O", 0.9276, 0.4565, 0.0693], ["O", 0.798, 0.3002, 0.7761], ["O", 0.7481, 0.0975, 0.8259], ["Sr", 0.1227, 0.6213, 0.5366], ["Si", 0.3463, 0.1049, 0.5284], ["O", 0.341, 0.4282, 0.0339], ["O", 0.7054, 0.6023, 0.1806], ["Si", 0.8057, 0.6208, 0.5702], ["O", 0.4747, 0.6977, 0.6181], ["O", 0.0776, 0.777, 0.7164], ["O", 0.1276, 0.9542, 0.6133], ["Sr", 0.4878, 0.7812, 0.9115], ["Si", 0.4942, 0.3201, 0.7405], ["Sr", 0.8421, 0.6842, 0.3143], ["Si", 0.9717, 0.1578, 0.1616], ["Si", 0.7185, 0.1945, 0.7372], ["Si", 0.7251, 0.9593, 0.829], ["O", 0.8796, 0.2445, 0.2078], ["O", 0.6069, 0.6672, 0.0006], ["O", 0.5727, 0.8489, 0.3995], ["Sr", 0.7358, 0.3945, 0.2077], ["Si", 0.2467, 0.2276, 0.7636], ["O", 0.3755, 0.2682, 0.8085], ["O", 0.1846, 0.1461, 0.8507], ["Sr", 0.3738, 0.8544, 0.4387], ["O", 0.7789, 0.9102, 0.4537], ["O", 0.8176, 0.909, 0.7354], ["O", 0.3361, 0.6851, 0.8078], ["O", 0.4832, 0.3358, 0.6099], ["Si", 0.0335, 0.9579, 0.2924], ["Sr", 0.8531, 0.1133, 0.4387], ["O", 0.5796, 0.218, 0.7707], ["O", 0.7737, 0.6604, 0.699], ["O", 0.2728, 0.7756, 0.6125], ["Sr", 0.1749, 0.0412, 0.0232], ["O", 0.2569, 0.9149, 0.7848], ["O", 0.1039, 0.4389, 0.484], ["Sr", 0.5394, 0.5198, 0.5203], ["Sr", 0.4254, 0.0384, 0.7703], ["O", 0.2251, 0.4904, 0.2334], ["O", 0.9244, 0.6755, 0.5209], ["O", 0.3668, 0.0661, 0.1217], ["O", 0.0356, 0.0043, 0.4231], ["O", 0.7281, 0.8661, 0.2352]]}, "run_times": ["r²SCAN and HSE06 on the channel's crystal in our DFT code (4 atoms): 11 s on 16 vCPUs (Intel Xeon).", "melt, quench and vibrations of the glass with PET-MAD, 6 runs (108 atoms): 1,565 to 3,192 s each on 4 vCPUs (AMD EPYC).", "r²SCAN relaxation of the glass in our DFT code, 6 runs (108 atoms): 127 to 496 s each on 16 vCPUs (AMD EPYC, Intel Xeon).", "levels of the glass in our DFT code, once with HSE06 and twice with dielectric-dependent PBE0, 6 runs (108 atoms): 203 to 370 s each on 16 vCPUs (AMD EPYC, Intel Xeon).", "melt and quench of the insulator on the channel with PET-MAD, 10 runs (290 atoms): 1,551 to 13,207 s each on 16 vCPUs (AMD EPYC).", "r²SCAN relaxation of the stack in our DFT code, 10 runs (380 atoms): 434 to 940 s each on 16 vCPUs (AMD EPYC, Intel Xeon)."]}